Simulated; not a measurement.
{"formula": "K2Pt(CN)4I2", "space_group": "P2_1/c", "property": "refractive index and optical absorption", "method": {"name": "r²SCAN by independent particles, moved to HSE06's gap, without excitons, local fields, phonons or spin–orbit coupling", "program": "dft", "known_error": "In our tests on 54 crystals with direct gaps over 1.2 eV, it missed the refractive index measured below the gap by 3% on average, while Abbe numbers were about a quarter too high, and absorption near the edge was often only half the measured."}, "notes": ["If p, d or f levels of Pt and I form a band edge, spin–orbit coupling mixes them, which can brighten a weak or forbidden transition, though not one that parity forbids, and can shrink the spread between polarisations.", "The onsets share the error of HSE06's gap. In our tests on nine compounds of Pd, Pt or Ir without moments, none an oxide, fluoride or chloride, HSE06 missed the measured gap by 0.3 eV on average, either way.", "The remaining notes are on the crystal's structure and ground state.", "In our tests on compounds of Rh, Ir, Pd, Pt or Au with oxygen or a halogen, the gap in r²SCAN was typically 30 to 50% narrower than HSE06's, which may itself be too wide."], "caution": "Some of these results are doubtful; see the notes after them.", "values": {"refractive_index_at_long_wavelengths": 1.94, "electronic_permittivity": 3.77, "refractive_index_at_589_nm": 2.06, "refractive_index_at_589_nm_by_polarisation": {"at 3° from c": 1.81, "nearly perpendicular to the bc plane": 1.89, "along b": 2.42}, "birefringence_at_long_wavelengths": 0.401, "birefringence_at_589_nm": 0.612, "abbe_number": null, "onset_of_direct_absorption_at_1_per_μm_eV": 2.92, "onset_above_band_gap_eV": 0.62, "onset_of_direct_absorption_at_10_per_μm_eV": 3.0, "direct_absorption_at_589_nm_per_μm": 0, "efficiency_of_an_ideal_solar_cell_0.5_μm_thick_by_direct_absorption_percent": 4.5}, "structure": {"cell": {"a": 7.28, "b": 9.238, "c": 8.955, "beta": 107.71}, "sites": [["K", "4e", 0.47, 0.2118, 0.617], ["Pt", "2a", 0, 0, 0], ["C", "4e", 0.1996, 0.0419, 0.2049], ["C", "4e", 0.2012, 0.0403, 0.8943], ["N", "4e", 0.3218, 0.0668, 0.3197], ["N", "4e", 0.3225, 0.0674, 0.8398], ["I", "4e", 0.1042, 0.7176, 0.0304]], "relaxed_in": "r²SCAN", "starting_structure": "a measured one from the Crystallography Open Database"}, "ground_state": {"method": "r²SCAN", "program": "dft", "energy_above_hull_meV_per_atom": 295, "magnetic_order": "none"}, "notes_on_the_results": {"notes": ["Every transition is moved up by 0.74 eV, which makes the least direct gap 2.31 eV, as in HSE06. That is also its band gap, to within 0.02 eV.", "The transition across r²SCAN's least direct gap, at Γ, is forbidden or nearly so: its Kane energy 2|p|²/m is under 0.01 eV. The first transition at that point whose mean Kane energy is 1 eV or more lies 1.23 eV higher.", "Direct absorption that is under 1 per μm, but can still matter in a thick piece, begins at the least direct gap of 2.31 eV.", "Some polarisation reaches 1 per μm at 2.91 eV, and at 4.29 eV all of them do, a spread of 1.39 eV. The first polarisation lies along b and the last at 5° from c, 90° apart. In between, the strongest absorption falls back to 1.4 per μm, at 3.41 eV.", "Up to 9 eV, the mean ε₂, smoothed by 0.1 eV, has 5 peaks, of which the lowest in energy and the most prominent are 1.8 at 3.1 eV, 5.2 at 4.0 eV, 6.1 at 7.8 eV and 6.6 at 8.6 eV.", "The mean index rises by 0.1328 from 656 to 486 nm, for an Abbe number of 8.0, which doesn't count, since the crystal absorbs at or near those wavelengths.", "Sunlight (AM1.5G) offers 9.0 mA/cm² above the band gap of 2.30 eV, of which a film 500 nm thick on a mirror, with no reflection at its front, absorbs 2.5. With only the radiative loss of a perfect absorber with that gap, a film's efficiency would be 4.5%.", "Spin–orbit coupling, which is left out, narrows the least direct gap by 0.08 eV, and may move the onsets by as much."]}, "run_times": {"this_property": ["HSE06 single point with band energies (26 atoms, 20 k-points, bands at 7 k-points): 60 s on 32 vCPUs (Intel Xeon).", "r²SCAN single point with independent-particle optics (26 atoms, 36 k-points, 224 bands, k·p interpolation between the k-points): 85 s on 16 vCPUs (Intel Xeon).", "r²SCAN single point with independent-particle optics (26 atoms, 36 k-points, 1 k-point for the optics, 53 empty bands): 30 s on 16 vCPUs (Intel Xeon).", "Together these used 63 vCPU-minutes."]}}